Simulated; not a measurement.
{"formula": "C12H10F13IN2S", "space_group": "P-1", "property": "electric field gradients and quadrupole couplings", "method": {"name": "r²SCAN+rVV10", "program": "dft", "known_error": "In our tests on 74 crystals, 83 quadrupole couplings of various elements lay typically 10% from the measured ones, and within 25% four times in five, though small ones can be far off."}, "notes": ["The gradients are for atoms at rest. Vzz is the tensor's principal value of largest size. A coupling is the size of eQVzz/h, for the isotope's tabulated quadrupole moment Q (Stone, IAEA, INDC(NDS)-0833, 2021). A site's number counts its element's sites in the structure's order.", "Spin–orbit coupling is left out, which can move the gradients at and beside I. In our tests it moved some heavy elements' by next to nothing, and Bi's in Bi₂Se₃ by over half.", "Our tests had no ²H, and no ¹⁴N in a molecule. Where water or a CH₃, NH₃ or NH₄ group turns, a measured coupling is an average, and can be far smaller.", "The remaining notes are on the crystal's structure and ground state.", "In a crystal of molecules, the gap in r²SCAN+rVV10 was typically 35 to 45% narrower than by G₀W₀ in our tests.", "With spin–orbit coupling a gap in r²SCAN+rVV10 is usually too narrow, so it needn't be nearer the real one than the gap without."], "caution": "Some of these results are doubtful; see the notes after them.", "values": {"sites": {"C1": {"Vzz_1e21_V_per_m2": 0.55, "asymmetry": 0.98}, "C2": {"Vzz_1e21_V_per_m2": 3.16, "asymmetry": 0.49}, "C3": {"Vzz_1e21_V_per_m2": -2.71, "asymmetry": 0.45}, "C4": {"Vzz_1e21_V_per_m2": -4.39, "asymmetry": 0.76}, "C5": {"Vzz_1e21_V_per_m2": 4.12, "asymmetry": 0.03}, "C6": {"Vzz_1e21_V_per_m2": -3.81, "asymmetry": 0.86}, "C7": {"Vzz_1e21_V_per_m2": -2.74, "asymmetry": 0.28}, "C8": {"Vzz_1e21_V_per_m2": 1.39, "asymmetry": 0.87}, "C9": {"Vzz_1e21_V_per_m2": -3.9, "asymmetry": 0.84}, "C10": {"Vzz_1e21_V_per_m2": -4.08, "asymmetry": 0.83}, "C11": {"Vzz_1e21_V_per_m2": -3.85, "asymmetry": 0.86}, "C12": {"Vzz_1e21_V_per_m2": -3.43, "asymmetry": 0.08}, "H1": {"Vzz_1e21_V_per_m2": 2.74, "asymmetry": 0.04, "isotope": "2H", "quadrupole_coupling_size_MHz": 0.189, "highest_NQR_line_MHz": 0.144}, "H2": {"Vzz_1e21_V_per_m2": 2.71, "asymmetry": 0.05, "isotope": "2H", "quadrupole_coupling_size_MHz": 0.187, "highest_NQR_line_MHz": 0.142}, "H3": {"Vzz_1e21_V_per_m2": 2.71, "asymmetry": 0.09, "isotope": "2H", "quadrupole_coupling_size_MHz": 0.187, "highest_NQR_line_MHz": 0.145}, "H4": {"Vzz_1e21_V_per_m2": 2.63, "asymmetry": 0.17, "isotope": "2H", "quadrupole_coupling_size_MHz": 0.182, "highest_NQR_line_MHz": 0.144}, "H5": {"Vzz_1e21_V_per_m2": 2.83, "asymmetry": 0.1, "isotope": "2H", "quadrupole_coupling_size_MHz": 0.195, "highest_NQR_line_MHz": 0.152}, "H6": {"Vzz_1e21_V_per_m2": 2.76, "asymmetry": 0.08, "isotope": "2H", "quadrupole_coupling_size_MHz": 0.19, "highest_NQR_line_MHz": 0.147}, "H7": {"Vzz_1e21_V_per_m2": 2.7, "asymmetry": 0.05, "isotope": "2H", "quadrupole_coupling_size_MHz": 0.187, "highest_NQR_line_MHz": 0.142}, "H8": {"Vzz_1e21_V_per_m2": 2.68, "asymmetry": 0.05, "isotope": "2H", "quadrupole_coupling_size_MHz": 0.185, "highest_NQR_line_MHz": 0.141}, "H9": {"Vzz_1e21_V_per_m2": 2.86, "asymmetry": 0.08, "isotope": "2H", "quadrupole_coupling_size_MHz": 0.197, "highest_NQR_line_MHz": 0.152}, "H10": {"Vzz_1e21_V_per_m2": 2.6, "asymmetry": 0.06, "isotope": "2H", "quadrupole_coupling_size_MHz": 0.18, "highest_NQR_line_MHz": 0.137}, "N1": {"Vzz_1e21_V_per_m2": -4.95, "asymmetry": 0.21, "isotope": "14N", "quadrupole_coupling_size_MHz": 2.44, "highest_NQR_line_MHz": 1.96}, "N2": {"Vzz_1e21_V_per_m2": -4.16, "asymmetry": 0.79, "isotope": "14N", "quadrupole_coupling_size_MHz": 2.06, "highest_NQR_line_MHz": 1.95}, "S": {"Vzz_1e21_V_per_m2": -25.9, "asymmetry": 0.74, "isotope": "33S", "quadrupole_coupling_size_MHz": 43.5, "highest_NQR_line_MHz": 23.6}, "I": {"Vzz_1e21_V_per_m2": 5.96, "asymmetry": 0.58, "Vzz_axis": "towards a neighbouring H", "isotope": "127I", "quadrupole_coupling_size_MHz": 99.2, "highest_NQR_line_MHz": 28.1}, "F1": {"Vzz_1e21_V_per_m2": 28.6, "asymmetry": 0.11}, "F2": {"Vzz_1e21_V_per_m2": 28.6, "asymmetry": 0.08}, "F3": {"Vzz_1e21_V_per_m2": 27.9, "asymmetry": 0.1}, "F4": {"Vzz_1e21_V_per_m2": 28.1, "asymmetry": 0.08}, "F5": {"Vzz_1e21_V_per_m2": 28.5, "asymmetry": 0.11}, "F6": {"Vzz_1e21_V_per_m2": 28.2, "asymmetry": 0.1}, "F7": {"Vzz_1e21_V_per_m2": 28.7, "asymmetry": 0.1}, "F8": {"Vzz_1e21_V_per_m2": 28.5, "asymmetry": 0.1}, "F9": {"Vzz_1e21_V_per_m2": 27.7, "asymmetry": 0.01}, "F10": {"Vzz_1e21_V_per_m2": 27.5, "asymmetry": 0.03}, "F11": {"Vzz_1e21_V_per_m2": 27.7, "asymmetry": 0.02}, "F12": {"Vzz_1e21_V_per_m2": 28.4, "asymmetry": 0.09}, "F13": {"Vzz_1e21_V_per_m2": 28.6, "asymmetry": 0.11}}}, "structure": {"cell": {"a": 6.229, "b": 8.742, "c": 16.163, "alpha": 82.64, "beta": 82.33, "gamma": 87.36}, "sites": [["C", "2i", 0.0429, 0.3224, 0.1142], ["C", "2i", 0.1156, 0.5331, 0.2209], ["C", "2i", 0.15, 0.8337, 0.9425], ["C", "2i", 0.1534, 0.6625, 0.348], ["C", "2i", 0.1668, 0.0462, 0.1262], ["C", "2i", 0.1896, 0.7762, 0.4894], ["C", "2i", 0.2393, 0.6893, 0.9547], ["C", "2i", 0.2457, 0.5401, 0.2938], ["C", "2i", 0.2299, 0.8849, 0.6299], ["C", "2i", 0.2794, 0.6634, 0.425], ["C", "2i", 0.3163, 0.7687, 0.567], ["C", "2i", 0.3548, 0.8766, 0.7074], ["H", "2i", 0.0504, 0.501, 0.757], ["H", "2i", 0.115, 0.6428, 0.1804], ["H", "2i", 0.0814, 0.9398, 0.1278], ["H", "2i", 0.1563, 0.4791, 0.9152], ["H", "2i", 0.198, 0.9429, 0.9574], ["H", "2i", 0.2102, 0.0562, 0.1883], ["H", "2i", 0.2437, 0.4292, 0.3335], ["H", "2i", 0.313, 0.0468, 0.0807], ["H", "2i", 0.3778, 0.6474, 0.9854], ["H", "2i", 0.4137, 0.5683, 0.2698], ["N", "2i", 0.0225, 0.1747, 0.1017], ["N", "2i", 0.1165, 0.5946, 0.92], ["S", "2i", 0.2513, 0.3853, 0.1601], ["I", "2i", 0.3619, 0.2465, 0.8937], ["F", "2i", 0.0179, 0.2568, 0.4814], ["F", "2i", 0.0215, 0.8552, 0.6603], ["F", "2i", 0.0587, 0.3624, 0.6232], ["F", "2i", 0.1635, 0.8055, 0.3035], ["F", "2i", 0.1981, 0.9213, 0.4496], ["F", "2i", 0.2782, 0.5189, 0.4666], ["F", "2i", 0.2429, 0.0298, 0.5911], ["F", "2i", 0.3021, 0.6257, 0.6098], ["F", "2i", 0.2709, 0.9845, 0.7541], ["F", "2i", 0.3313, 0.7383, 0.7535], ["F", "2i", 0.4352, 0.0993, 0.315], ["F", "2i", 0.4858, 0.6995, 0.395], ["F", "2i", 0.4741, 0.2024, 0.4598]], "relaxed_in": "r²SCAN+rVV10", "starting_structure": "a measured one from the Crystallography Open Database"}, "ground_state": {"method": "r²SCAN+rVV10", "program": "dft", "energy_above_hull_meV_per_atom": 242, "magnetic_order": "none"}, "notes_on_the_results": {"notes": ["By Löwdin's projections, I's p orbital along the axis of Vzz holds 1.86 electrons, and the two across it 1.93 each on average. These counts move charge from anions to cations, so they compare only between sites with like neighbours, and to about 0.03 electron. In our tests an imbalance of under 0.2 electron followed the gradient poorly.", "Where the asymmetry is near 1, Vzz's sign and axis say little.", "The remaining notes are on the crystal's structure and ground state.", "Its volume ends 7% smaller than in the measured structure from which it began. The calculation leaves out thermal and zero-point expansion.", "The ground state's band edges weren't searched for again with spin–orbit coupling, so its gap with that may be too wide."]}, "run_times": {"this_property": ["r²SCAN+rVV10 single point with electric field gradients (78 atoms, 48 k-points): 82 s on 16 vCPUs (Intel Xeon).", "r²SCAN+rVV10 single point (78 atoms, 48 k-points): 2.3 min on 16 vCPUs (Intel Xeon).", "Together these used 59 vCPU-minutes."]}}